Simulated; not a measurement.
{"formula": "Mg7Si4O14(OH)2", "space_group": "C2", "property": "the bulk modulus, at the volume where the RPA's energy is least", "method": {"name": "the RPA on the bulk modulus, starting from the crystal as relaxed in r²SCAN", "program": "VASP 6.6.1; our DFT code", "in_general": "Exact exchange plus correlation in the random-phase approximation (RPA), on r²SCAN's orbitals (usually PBEsol's with Na), at five volumes, without vibrations. The ground state's method gives the curve's shape. Against measurements listed by Goldzak et al. (2022) and Levämäki et al. (2014), it missed on average by 2% for seven simple insulators, 4% for ten nonmagnetic transition metals and 7% for five soft metals. r²SCAN missed by 3, 8 and 6%. VASP gives the exchange and correlation energies, or our DFT code for a soft metal, and the other repeats them only in a separate check. Our own scripts choose the cells, combine and extrapolate the runs, and fit the curve.", "caveats": ["The error is judged from the energies' scatter and their changes with the settings, and from the error of the volume, on which a modulus depends steeply. It leaves out the RPA's own error.", "Real hydrous wadsleyite has its Mg vacancies mostly on one site, at random, with H on the O beside them. This is an ordered model of it."]}, "notes": ["VASP calculated the energy by the RPA, with exact exchange, on r²SCAN's orbitals, at 8.41, 8.84, 9.30, 9.77 and 10.28 Å³ per atom. The cell's shape changes as it does under a slight pressure in r²SCAN. At each volume, r²SCAN relaxed the atoms.", "The exact exchange has a correction for the frozen outer core of Si, from separate runs with and without those shells in the valence.", "The error is judged from the energies' scatter and their changes with the settings, and from the error of the volume, on which a modulus depends steeply. It leaves out the RPA's own error. The calculations went as far as 16 k-points, with reduced cutoffs on the finest mesh."], "caution": "Some of these results are doubtful; see the notes after them.", "values": {"bulk_modulus_by_the_RPA_in_GPa": null}, "structure": {"cell": {"a": 10.192, "b": 11.598, "c": 5.668, "beta": 126.4}, "sites": [["Mg", "2a", 0, 0, 0], ["Mg", "2a", 0, 0.269, 0], ["Mg", "2b", 0, -0.0079, 0.5], ["Mg", "4c", 0.2211, 0.6344, 0.98], ["Mg", "4c", 0.2279, 0.3785, -0.0504], ["H", "4c", 0.0669, 0.1689, 0.4108], ["Si", "4c", 0.1371, 0.5054, 0.382], ["Si", "4c", 0.1341, 0.7612, 0.3888], ["O", "4c", 0.0106, 0.4004, 0.2515], ["O", "4c", 0.0044, 0.869, 0.2533], ["O", "4c", 0.0184, 0.1287, 0.7683], ["O", "4c", 0.0346, 0.6329, 0.2873], ["O", "4c", 0.2489, 0.5073, 0.2595], ["O", "4c", 0.2511, 0.509, 0.7432], ["O", "4c", 0.2414, 0.7544, 0.2642], ["O", "4c", 0.2475, 0.7599, 0.7493]], "relaxed_in": "r²SCAN", "starting_structure": "a guess, made by putting two H in place of one Mg in eight in wadsleyite from the Crystallography Open Database"}, "notes_on_the_results": {"notes": ["Bulk modulus by the RPA: 146 ± 31 GPa, at zero pressure and without vibrations. That is at 9.29 Å³ per atom, where its energy is least.", "This result is too unsure to count as a result, since its error is over 15% of the modulus.", "From the same cells r²SCAN gives 146 GPa, at its own 9.30 Å³ per atom.", "At those volumes the RPA's energy lies 45, 10, 0, 11 and 38 meV per atom above the lowest of them, and r²SCAN's figures are 46, 11, 0, 10 and 38.", "r²SCAN's curve is scaled and tilted to fit the RPA's energies, which scatter about it by 0.2 meV per atom. The symmetry is kept, so nothing here tests whether the crystal is stable."]}, "run_times": {"this_calculation": ["Our DFT code, r²SCAN relaxation in a fixed cell, 11 runs (29 atoms, 168 k-points): from 25 s (4 steps) to 2.2 min (5 steps) on 16 vCPUs, summing to 11 min."]}}